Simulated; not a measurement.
{"formula": "WN", "space_group": "Cm", "property": "relaxed structure and formation energy", "method": {"name": "r²SCAN", "program": "our DFT code", "known_error": "On compounds other than oxides and halides in our tests, it missed measured formation enthalpies by 0.06 eV per atom and volumes by 1.6% on average. Its competing phases and elements may have used any of our builds. Put on one zero, their energies agreed within 0.13 meV per atom in nine of ten, but about one magnetic run in fifty ended in another state."}, "notes": ["A learned potential took the relaxation's first steps, and DFT finished it. No distortion of lower symmetry was looked for, except any that an order of spins or orbitals brings, so the crystal may be unstable against one.", "The values with spin–orbit coupling rest on a further run, with no atom moved. All the others leave it out. In our tests on six compounds, our DFT code and VASP differed by 0.01 eV per atom on average in the coupling's effect on the formation energy.", "The hull is built from a list of measured and predicted phases of these elements, in the same method. Most of those were relaxed by a learned potential and then loosely by DFT, which in a few left the potential's cell as it was.", "In our tests the cohesive energies of 22 transition metals missed by 0.4 eV per atom on average, and a compound carries its elements' errors in proportion.", "The states at the Fermi level are averaged over about 0.1 eV.", "A label such as W1 counts that element's sites, in the structure's order.", "The formation energy is relative to bcc W and N₂ molecules."], "caution": "Some of these results are doubtful; see the notes after them.", "values": {"formation_energy_eV_per_atom": -0.45, "energy_above_hull_meV_per_atom": 31, "cohesive_energy_eV_per_atom": 6.83, "band_gap_eV": 0.0, "states_at_fermi_level_per_eV_per_atom": 0.1, "unenhanced_sommerfeld_coefficient_mJ_per_K2_per_mol_of_atoms": 0.25, "density_g_per_cm3": 15.09, "volume_Å3_per_atom": 10.89, "magnetic_order": "none", "formation_energy_with_spin_orbit_eV_per_atom": -0.425, "band_gap_with_spin_orbit_eV": 0.0, "states_at_fermi_level_with_spin_orbit_per_eV_per_atom": 0.1, "dimensions_of_bonding": 3, "is_polar": true, "nearest_neighbours_Å": {"W–N": 2.08}, "neighbours": {"W1": "5 N at 2.09 to 2.19 Å and 7 W at 2.78 to 2.91 Å", "W2": "5 N (2 at 2.08, 2 at 2.12 and 1 at 2.15 Å) and 7 W at 2.78 to 2.91 Å", "N1": "5 W (2 at 2.08, 2 at 2.15 and 1 at 2.19 Å)", "N2": "5 W (1 at 2.09, 2 at 2.12 and 2 at 2.16 Å)"}, "lowest_mixture_of_other_formulas": [{"formula": "W2N3", "space_group": "Cm", "share_of_atoms": 0.833, "formation_energy_eV_per_atom": -0.562, "structure_is_from": "the Materials Project"}, {"formula": "W", "share_of_atoms": 0.167}], "energy_above_that_mixture_meV_per_atom": 18}, "measured": ["Measured on WN (hexagonal, P-6m2): density 15940 kg/m³.", "Measured on WN (phase not stated): density 15940 kg/m³.", "Measured on WN (phase not stated): formation enthalpy -24 kJ/mol.", "Measured on WN (δ, WC-type, P-6m2): formation enthalpy -24.5 kJ/mol (298 K).", "Measured on WN (P-6m2): volume 10.23 Å³/atom (diffraction)."], "structure": {"cell": {"a": 7.153, "b": 2.914, "c": 4.268, "beta": 101.79}, "sites": [["W", "2a", 0, 0, 0], ["W", "2a", 0.3475, 0, 0.4525], ["N", "2a", 0.0587, 0, 0.5245], ["N", "2a", 0.7272, 0, 0.1075]], "relaxed_in": "r²SCAN", "before_relaxation": {"source": "a calculated one from the Open Quantum Materials Database", "space_group": "Cm", "cell": {"a": 7.178, "b": 2.928, "c": 4.287, "beta": 101.66}, "sites": [["W", "2a", 0, 0, 0], ["W", "2a", 0.3463, 0, 0.4521], ["N", "2a", 0.0582, 0, 0.5246], ["N", "2a", 0.7266, 0, 0.1054]]}}, "notes_on_the_results": {"notes": ["Through its 5 N, W1 shares a face with 1 W, edges with 2 W, and corners with 13 W (W–N–W 82 to 158°). Through its 5 N, W2 shares a face with 1 W, edges with 4 W, and corners with 9 W (W–N–W 82 to 142°).", "The crystal lies 31 meV per atom above another structure of this formula, one from OQMD in space group Pm-3m. That structure has a formation energy of −0.481 eV per atom and 11.5 Å³ per atom, and is listed with 6 atoms in its primitive cell. On its own mesh of k-points, that structure's gap is zero in r²SCAN.", "No lower state came from starting with parallel spins.", "Its electrons could fill whole bands, but these overlap the next by at least 1.22 eV."]}, "run_times": {"relaxation_and_ground_state": ["The learned potential PET-MAD, first guess at the structure, which DFT may not use (4 atoms): 11 s on 4 vCPUs (Intel Xeon).", "Our DFT code, r²SCAN single point, 4 runs (4 atoms): from 6 s (768 k-points, light settings) to 13 s (768 k-points, spin-polarised, light settings) on 4 vCPUs (AMD EPYC), summing to 35 s.", "Our DFT code, r²SCAN relaxation, 2 runs (4 atoms): 9 s (972 k-points, 7 steps) and 25 s (4,992 k-points, 6 steps) on 16 vCPUs (AMD EPYC).", "Our DFT code, r²SCAN single point with band energies (4 atoms, 1,215 k-points, bands at 1,327 k-points): 9 s on 16 vCPUs (AMD EPYC).", "Our DFT code, r²SCAN single point with density of states (4 atoms, 3,750 k-points): 13 s on 16 vCPUs (AMD EPYC).", "Our DFT code, r²SCAN+SOC single point with density of states (4 atoms, 3,750 k-points): 28 s on 16 vCPUs (AMD EPYC).", "Together these used 25 vCPU-minutes."]}}